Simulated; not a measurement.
{"material": "amorphous Ta₀.₆Dy₀.₄O₂.₁ on 4H-SiC", "family": "amorphous insulators on GaN and silicon carbide", "design": {"channel": "4H-SiC", "host": "Ta", "guest": "Dy", "share": 0.4, "nitrogen": 0}, "what": "one cell of amorphous Ta₀.₆Dy₀.₄O₂.₁", "formula": "Dy12Ta18O63", "method": "Quenched from the melt with the learned potential PET-MAD, which also gave the vibrations, and relaxed with its cell in r²SCAN (our DFT code). The gap with vibrations is from one snapshot, so its difference from the gap at rest is noisy. A gap is at Γ. It passes over one filled level for every 20 anions, and up to as many empty ones that are spread over fewer than ten atoms. The optical permittivity is from r²SCAN in VASP.", "check_against_measurements": {"summary": "Barriers for holes were compared with 18 photoemission values from three groups, mostly of simple oxides on GaN. A change of insulator within one group's values was 0.63 eV off, against 1.03 eV for predicting no change, but among the metal oxides alone it was hardly better than predicting no change. Barriers for electrons failed the same check (1.6 eV off, no better than no change), and oxynitrides, the interface's own dipole and the other properties are unchecked.", "properties": {"barrier for holes": {"bar": "missed, with an error in a change of 0.63 eV, where 0.5 was allowed and predicting no change gives 1.03", "least_change_taken_as_resolved": "0.65 eV"}}, "failed": {"barrier for electrons": "an error in a change of 1.63 eV, against a bar of 0.50 and 1.60 for predicting no change"}}, "known_limit": "Against 12 measured cases on GaN and SiC, ten of this method's conduction edges were within about 0.8 eV, as often high as low. MgO's was about 3 eV too low, and that of an oxide of Al and Ti 1.5 eV too high. So a change in the barrier for electrons between insulators was no better than predicting none. Where our DFT code holds a lanthanide's 4f shell in the core, it uses pslibrary's PAW files with an added f projector. That projector was set by agreement with VASP, so a repeat in VASP isn't wholly independent.", "caveats": ["The learned potential treated Dy as Y. DFT has Dy with its 4f shell in the core, so the edges leave out any 4f levels.", "By our own rule, a cell is partly crystallised if its cations' strongest Bragg peak is over half a perfect crystal's. Glassy ones have 0.15 to 0.4 of it, and some lie between.", "The hybrid's gaps of these glasses can miss those of real films by about 2 eV either way. Silica's is 9.9 eV against a measured 8.9 (Afanas'ev and Stesmans, 2000), and MgO's barriers on GaN are 2.3 eV for holes and 0.1 for electrons, against a measured 1.2 and 2.8 (Supardan and colleagues, 2019)."], "quench_ps": 14.4, "partly_crystallised": false, "density_g_cm3": 7.596, "optical_permittivity_zz": 3.755, "gap_ev": {"r2scan": 4.158, "hse06": 5.249, "dielectric_dependent_pbe0": 6.174, "dielectric_dependent_pbe0_with_vibrations": 5.946}, "cations": {"Dy": {"anions_around": 6.667, "median_bond_angstrom": 2.292}, "Ta": {"anions_around": 5.667, "median_bond_angstrom": 1.978}}, "largest_force_left_ev_angstrom": 0.03, "structure_from_learned_potential": {"lattice_angstrom": [[11.1, 0.0, 0.0], [0.0, 11.1, 0.0], [0.0, 0.0, 11.1]], "sites_fractional": [["O", 0.2858, 0.831, 0.9283], ["Dy", 0.7176, 0.45, 0.8798], ["O", 0.1075, 0.9961, 0.2063], ["Ta", 0.2161, 0.5765, 0.2159], ["O", 0.5448, 0.1993, 0.7681], ["O", 0.3953, 0.6648, 0.8328], ["O", 0.1089, 0.2635, 0.6809], ["Ta", 0.4517, 0.4179, 0.0818], ["Dy", 0.9703, 0.2956, 0.8348], ["Ta", 0.8028, 0.3564, 0.5478], ["O", 0.1695, 0.4812, 0.5415], ["O", 0.8575, 0.7403, 0.0816], ["O", 0.935, 0.0064, 0.4994], ["Dy", 0.5112, 0.728, 0.3395], ["O", 0.3501, 0.2875, 0.0614], ["O", 0.3687, 0.5644, 0.0766], ["O", 0.0491, 0.2484, 0.011], ["Ta", 0.7623, 0.9564, 0.4092], ["O", 0.2547, 0.7965, 0.6726], ["Ta", 0.8955, 0.2748, 0.1191], ["O", 0.734, 0.1134, 0.3857], ["O", 0.9369, 0.2737, 0.4963], ["O", 0.13, 0.1099, 0.4468], ["O", 0.4335, 0.6938, 0.5167], ["O", 0.6968, 0.2273, 0.5982], ["Ta", 0.2166, 0.9118, 0.0755], ["O", 0.8833, 0.4047, 0.9936], ["O", 0.0253, 0.6985, 0.6417], ["Ta", 0.255, 0.6321, 0.9416], ["O", 0.5287, 0.1085, 0.2117], ["Dy", 0.5154, 0.6172, 0.6706], ["Dy", 0.9062, 0.9353, 0.0998], ["Ta", 0.7287, 0.4901, 0.2425], ["O", 0.8986, 0.9122, 0.302], ["O", 0.0634, 0.9057, 0.9858], ["O", 0.3637, 0.9139, 0.1781], ["O", 0.047, 0.4708, 0.7491], ["Ta", 0.7227, 0.8274, 0.7266], ["O", 0.8959, 0.4957, 0.231], ["Dy", 0.388, 0.1505, 0.8956], ["O", 0.1026, 0.015, 0.691], ["O", 0.8319, 0.4021, 0.7148], ["Dy", 0.5925, 0.2412, 0.3355], ["O", 0.497, 0.0092, 0.9831], ["O", 0.7015, 0.9125, 0.0852], ["Ta", 0.7153, 0.1497, 0.7565], ["O", 0.8975, 0.5086, 0.5239], ["O", 0.1, 0.6096, 0.3315], ["O", 0.7275, 0.9013, 0.5669], ["Ta", 0.6866, 0.7395, 0.0494], ["O", 0.8567, 0.1198, 0.0881], ["O", 0.5396, 0.4139, 0.2258], ["O", 0.6029, 0.4375, 0.6918], ["O", 0.7406, 0.6651, 0.6623], ["Ta", 0.5289, 0.9608, 0.1353], ["O", 0.2503, 0.0707, 0.0219], ["Ta", 0.2125, 0.4126, 0.6944], ["O", 0.7601, 0.2464, 0.8836], ["O", 0.1997, 0.7317, 0.1144], ["O", 0.1469, 0.8464, 0.4248], ["O", 0.6733, 0.6243, 0.3235], ["Ta", 0.4802, 0.3212, 0.6529], ["O", 0.0062, 0.2675, 0.2478], ["O", 0.5398, 0.7642, 0.1354], ["O", 0.1028, 0.6758, 0.8872], ["O", 0.4765, 0.2701, 0.497], ["Dy", 0.0412, 0.4252, 0.3825], ["O", 0.2107, 0.4066, 0.2574], ["O", 0.5387, 0.4015, 0.9453], ["Dy", 0.9668, 0.5882, 0.0181], ["O", 0.8753, 0.8481, 0.7844], ["Dy", 0.2314, 0.6778, 0.4988], ["Dy", 0.0709, 0.8439, 0.7833], ["O", 0.3561, 0.0088, 0.77], ["O", 0.3291, 0.2767, 0.7355], ["Ta", 0.0321, 0.1261, 0.598], ["O", 0.6612, 0.7396, 0.8864], ["O", 0.3785, 0.468, 0.6374], ["O", 0.3363, 0.6406, 0.3145], ["O", 0.893, 0.1469, 0.7121], ["O", 0.6932, 0.5589, 0.079], ["Ta", 0.3772, 0.8467, 0.7733], ["O", 0.8624, 0.5931, 0.8502], ["O", 0.2529, 0.485, 0.8456], ["O", 0.5344, 0.8202, 0.7081], ["Ta", 0.9192, 0.5806, 0.6866], ["Ta", 0.0595, 0.9709, 0.3739], ["Dy", 0.1788, 0.2222, 0.1473], ["O", 0.7125, 0.3979, 0.4078], ["O", 0.6253, 0.8965, 0.3296], ["O", 0.1479, 0.5224, 0.0561], ["O", 0.6893, 0.9931, 0.7981], ["O", 0.7409, 0.3134, 0.19]]}, "structure_after_r2scan": {"lattice_angstrom": [[11.064, -0.006, 0.145], [-0.006, 11.349, 0.045], [0.145, 0.045, 10.821]], "sites_fractional": [["O", 0.2891, 0.8324, 0.9209], ["Dy", 0.7292, 0.4382, 0.9069], ["O", 0.1066, 0.995, 0.2008], ["Ta", 0.2158, 0.577, 0.219], ["O", 0.5559, 0.2166, 0.7888], ["O", 0.3888, 0.6665, 0.8209], ["O", 0.1163, 0.2646, 0.6756], ["Ta", 0.4403, 0.4191, 0.0726], ["Dy", 0.9773, 0.2977, 0.8337], ["Ta", 0.788, 0.3623, 0.5581], ["O", 0.1803, 0.4813, 0.541], ["O", 0.858, 0.7447, 0.0876], ["O", 0.931, 0.0168, 0.4976], ["Dy", 0.5058, 0.7341, 0.3469], ["O", 0.3446, 0.2861, 0.0489], ["O", 0.3645, 0.5661, 0.0745], ["O", 0.0447, 0.2271, 0.0111], ["Ta", 0.7593, 0.9614, 0.4055], ["O", 0.2448, 0.8052, 0.6645], ["Ta", 0.8953, 0.2634, 0.1198], ["O", 0.727, 0.1153, 0.3861], ["O", 0.9301, 0.2811, 0.5085], ["O", 0.1289, 0.112, 0.4359], ["O", 0.4256, 0.6928, 0.5287], ["O", 0.6977, 0.2219, 0.6092], ["Ta", 0.2178, 0.9102, 0.0724], ["O", 0.9011, 0.4034, 0.0005], ["O", 0.0254, 0.6943, 0.6397], ["Ta", 0.2501, 0.6383, 0.9395], ["O", 0.5248, 0.1035, 0.2083], ["Dy", 0.5233, 0.6121, 0.6713], ["Dy", 0.9054, 0.934, 0.0925], ["Ta", 0.7259, 0.4907, 0.249], ["O", 0.8974, 0.912, 0.3], ["O", 0.0675, 0.907, 0.9788], ["O", 0.3631, 0.911, 0.1768], ["O", 0.048, 0.4686, 0.7461], ["Ta", 0.7237, 0.8251, 0.727], ["O", 0.8916, 0.5067, 0.2444], ["Dy", 0.3871, 0.1423, 0.8871], ["O", 0.0999, 0.0203, 0.6871], ["O", 0.829, 0.3978, 0.7303], ["Dy", 0.5924, 0.2388, 0.3226], ["O", 0.4991, 0.0074, 0.9774], ["O", 0.7012, 0.9106, 0.0765], ["Ta", 0.723, 0.1506, 0.7728], ["O", 0.8904, 0.5073, 0.5293], ["O", 0.0961, 0.6079, 0.3374], ["O", 0.7325, 0.8962, 0.5631], ["Ta", 0.6881, 0.7394, 0.0506], ["O", 0.8489, 0.1104, 0.1245], ["O", 0.5316, 0.4093, 0.2142], ["O", 0.6203, 0.4366, 0.6449], ["O", 0.7471, 0.6684, 0.6645], ["Ta", 0.5292, 0.9588, 0.1325], ["O", 0.2526, 0.0678, 0.021], ["Ta", 0.2231, 0.4101, 0.6939], ["O", 0.7758, 0.2371, 0.9104], ["O", 0.2014, 0.7333, 0.1108], ["O", 0.1406, 0.8476, 0.4248], ["O", 0.6559, 0.6172, 0.3304], ["Ta", 0.4945, 0.3162, 0.6478], ["O", 0.004, 0.2762, 0.2485], ["O", 0.5406, 0.7636, 0.1384], ["O", 0.0992, 0.6792, 0.8849], ["O", 0.4797, 0.2575, 0.4937], ["Dy", 0.0364, 0.4262, 0.3884], ["O", 0.2136, 0.4105, 0.2558], ["O", 0.534, 0.4263, 0.9327], ["Dy", 0.9608, 0.5888, 0.0294], ["O", 0.8733, 0.8495, 0.7936], ["Dy", 0.2209, 0.6801, 0.5021], ["Dy", 0.0679, 0.8471, 0.7774], ["O", 0.3681, 0.0039, 0.7553], ["O", 0.3373, 0.2744, 0.7337], ["Ta", 0.0328, 0.1327, 0.5936], ["O", 0.6566, 0.7412, 0.8862], ["O", 0.3931, 0.4604, 0.6406], ["O", 0.3324, 0.6481, 0.3169], ["O", 0.8967, 0.1497, 0.7198], ["O", 0.7042, 0.562, 0.0803], ["Ta", 0.3769, 0.8439, 0.7572], ["O", 0.8576, 0.589, 0.859], ["O", 0.2508, 0.4875, 0.8451], ["O", 0.5398, 0.8164, 0.7019], ["Ta", 0.9212, 0.5771, 0.6921], ["Ta", 0.0559, 0.9708, 0.3727], ["Dy", 0.1793, 0.2148, 0.1483], ["O", 0.7098, 0.3902, 0.404], ["O", 0.623, 0.8993, 0.3274], ["O", 0.1434, 0.5299, 0.0587], ["O", 0.6901, 0.9957, 0.7938], ["O", 0.7391, 0.324, 0.1763]]}, "run_times": ["r²SCAN and HSE06 on the channel's crystal in our DFT code (8 atoms): 8 s on 16 vCPUs (Intel Xeon).", "melt, quench and vibrations of the glass with PET-MAD, 6 runs (93 atoms): 1,343 to 2,155 s each on 4 vCPUs (AMD EPYC).", "r²SCAN relaxation of the glass in our DFT code, 6 runs (93 atoms): 147 to 464 s each on 16 vCPUs (AMD EPYC, Intel Xeon).", "levels of the glass in our DFT code, once with HSE06 and twice with dielectric-dependent PBE0, 6 runs (93 atoms): 203 to 456 s each on 16 vCPUs (AMD EPYC, Intel Xeon).", "melt and quench of the insulator on the channel with PET-MAD, 10 runs (273 atoms): 717 to 4,980 s each on 16 vCPUs (AMD EPYC, Intel Xeon).", "r²SCAN relaxation of the stack in our DFT code, 10 runs (369 atoms): 202 to 320 s each on 16 vCPUs (AMD EPYC)."]}